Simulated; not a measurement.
{"formula": "NdNi2As2", "space_group": "I4/mmm", "property": "plasma frequency and Fermi velocity", "method": {"name": "r²SCAN", "program": "Our DFT code and BoltzTraP2 26.3.1", "known_error": "In our tests on 28 metals, its plasma frequencies missed the measured ones by 13% in the median and were mostly too high, most of all in the magnets Fe and FeSn, at 1.7 and 2.6 times the measured."}, "notes": ["BoltzTraP2 interpolated the bands from 556 irreducible k-points. The sums over the Fermi surface are at 300 K, without spin–orbit coupling. The plasma frequency is Drude's, unscreened. All electrons are taken to have one mean free path λ, which isn't calculated. Correlations that make electrons heavier are left out.", "The remaining notes are on the crystal's structure and ground state.", "A real form can lie above another if it is made at high pressure or temperature. DFT can also misrank two forms, as r²SCAN puts rutile above anatase, and hcp Co above bcc.", "Nd is calculated as trivalent, with its 4f electrons held in the core, so their moment and levels are left out. Its PAW file is pslibrary's, regenerated with an added f projector that was set by agreement with VASP."], "caution": "The crystal's structure or ground state is in some doubt; see the notes after the results.", "values": {"plasma_frequency_eV": 4.44, "rms_fermi_velocity_1e5_m_per_s": 5.91, "resistivity_times_mean_free_path_1e-16_ohm_m2": 15.2, "lowest_plasma_frequency_eV": 4.16, "highest_plasma_frequency_eV": 4.94, "resistivity_times_mean_free_path_along_best_axis_1e-16_ohm_m2": 12.4, "resistivity_times_mean_free_path_along_worst_axis_1e-16_ohm_m2": 17.2}, "structure": {"cell": {"a": 4.082, "c": 9.983}, "sites": [["Nd", "2a", 0, 0, 0], ["Ni", "4d", 0, 0.5, 0.25], ["As", "4e", 0, 0, 0.3663]], "relaxed_in": "r²SCAN", "starting_structure": "a calculated one from the Materials Project"}, "ground_state": {"method": "r²SCAN", "program": "our DFT code", "energy_above_hull_meV_per_atom": 23, "magnetic_order_without_4f_moments": "none"}, "notes_on_the_results": {"notes": ["The plasma frequency is 4.16 eV in the ab plane and 4.94 along c, with a root mean square of 4.44. On their own k-mesh, these sums have 0.36 states per eV and atom at the Fermi level.", "The resistivity times λ is 17.2 × 10⁻¹⁶ Ω m² in the ab plane and 12.4 along c, with a harmonic mean of 15.2.", "The remaining notes are on the crystal's structure and ground state.", "The crystal lies 23 meV per atom above another structure of this formula, a measured one (COD 1540174) in space group P4/nmm."]}, "run_times": {"this_property": ["Our DFT code, r²SCAN single point with band energies, 4 runs (5 atoms, 512 k-points): from 12 s (bands at 89 k-points) to 19 s (bands at 320 k-points) on 4 vCPUs (AMD EPYC), summing to 67 s.", "Our DFT code, r²SCAN single point with band energies (5 atoms, 512 k-points, bands at 556 k-points): 12 s on 16 vCPUs (AMD EPYC).", "BoltzTraP2, band interpolation and Boltzmann transport, 3 runs (5 atoms, 4 bands): from 6 s (89 irreducible k-points) to 7 s (556 irreducible k-points) on 4 vCPUs (Intel Xeon), summing to 20 s.", "Together these used 9.0 vCPU-minutes."]}}